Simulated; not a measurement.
{"film": "amorphous In–Ga–Zn oxide (In:Ga:Zn = 4:2:3)", "defect": "an oxygen vacancy", "method": "Plane-wave PAW DFT in VASP 6.6.1, with the potentials In_d, Ga_d_GW, Zn, O and H, at 450 eV, in a periodic amorphous cell of about 72 metal atoms, made self-consistent at the one k-point (¼, ¼, ¼). Each run begins with a rough one in PBEsol, which in a charged cell gives a BRMIX warning, as it starts from neutral atoms. Every run is a single point at a structure that r²SCAN relaxed in our DFT code, in a cell that a learned potential had quenched. A defect's structure is a minimum from a search about one site. It needn't be the lowest there, nor its charge the stable one. The cell has one defect for about 100 O, and a uniform background cancels any charge. Its O are matched to the perfect film's by the least movement, which also names any vacant site, and a distance from the defect is from the nearest of that site and its H. The O K edge is the absorption of X-rays by one O's 1s electron, in the dipole approximation, as the mean of three polarisations. The cell is made self-consistent, without spin, with a whole 1s electron or half of one taken from that O and from the cell, in the meta-GGA r²SCAN or LAK. With that density held, the empty levels are found at four special k-points. A line's energy is its level, plus the cost in total energy of the whole hole in the same functional, plus one constant for each method, which puts crystalline ZnO's highest peak at 537.6 eV, the median of seven published spectra, which span 1.1 eV. Lines are Gaussians, 1 eV wide at half height, and there are no vibrations or excitations of a second electron. Everything is for 528 to 548 eV. The edge is where the cross-section first reaches 0.25 Mb, the mean energy is weighted by it, and a peak is a maximum that stands out by 3% of the highest. An initial-state shift is the depth of r²SCAN's 1s level with no hole, less the mean in the perfect cell. For that, the levels of the half of the atoms that lie furthest from the defect are aligned with the perfect cell's. The O is the hydroxyl's, or at a vacancy the one within 4 Å whose level the vacancy changes most, up or down. It's compared with the O at the same site of the perfect film. A film's spectrum would be the mean over all its O. In, Ga and Zn count as bonded to O within 2.65, 2.35 and 2.5 Å, and to H within 2.45, 2.2 and 2.25, and H to O within 1.3.", "film's_making": "The film is modelled by 6 cubic, periodic and stoichiometric cells of 168 atoms, with no surface and no hydrogen of their own. A learned potential cooled each from a melt, at 10 K/ps from 1,900 to 700 K, at no pressure. 2 more of this film's cells were dropped for beginning to crystallise. r²SCAN relaxed the cells to zero pressure, though a cube keeps a shear stress of about 1 GPa, and aged them: it put a vacancy (neutral, and +2) or a proton at each O, or a hydride beside each metal atom, relaxed, undid that and relaxed again, and kept any form that was over 0.04 eV lower with no O–O or metal–metal bond. A wider search can still find lower ones. A sputtered or ALD film isn't made so, and its structure may differ.", "known_errors": "At three sites in r²SCAN with a whole hole, a 3×3×3 mesh in place of the four k-points changed the cross-section by 1% on average, and moved the edge and peaks by at most 0.1 eV, though a faint peak can come or go. No larger cell was tried, and no second code has repeated a spectrum.", "lab_check": "Six measured peaks of crystalline β-Ga₂O₃, In₂O₃ and Mg(OH)₂ were compared with our nearest ones. On the scale that we had fixed beforehand, from the highest peaks of ZnO and MgO, r²SCAN's with a whole hole were 1.0 eV off on average, or 30% of the peaks' spacing, which misses our bar of 15%. That matched different peaks of MgO, so after seeing the spectra we set the scale here on ZnO alone. On it the miss is 0.5 eV (15%) with a whole hole in either functional, which is no fresh test. Half a hole does as well on the oxides, but gives no separate first peak in the hydroxide. The heights weren't checked, and we found no measured spectrum of a film like these or of a defect.", "series": "O K edges: oxygen vacancies in amorphous In–Ga–Zn oxide (In:Ga:Zn = 4:2:3)", "cell": {"name": "cell 6, site 152", "atoms_with_no_defect": "In32 Ga16 Zn24 O96", "side_Å": 13.03, "film's_density_g/cm³": 6.04}, "charge": "0", "metals_about_the_vacant_site_in_the_perfect_film": "InGaZn2", "atoms_within_4_Å_of_the_defect_or_described_below,_by_their_numbers_in_this_cell,_xyz_in_Å": "the vacant site: 0.00 0.00 0.00; Ga 45: 0.15 -0.96 -1.13; Zn 59: -1.24 1.04 -0.58; Zn 56: -0.08 -1.48 1.49; In 26: 1.44 1.60 1.07; O 77: 0.25 0.43 2.46; O 140: -0.58 2.39 0.71; O 153: -0.60 -2.60 -0.20; O 146: 1.85 -1.49 -1.56; O 88: 1.89 -1.56 1.63; O 110: 2.31 1.70 -0.76; O 122: -0.95 -1.25 -2.65; O 141: -2.93 0.36 -1.17; Zn 70: 2.97 -1.75 0.03; O 98: -1.31 1.90 -2.74; O 139: -3.26 -0.67 1.64; In 1: -1.18 1.82 3.04; O 126: -1.11 -2.45 2.77; O 158: 3.10 0.90 2.23", "about_this_form": ["In r²SCAN this form's highest filled level lies 0.3 to 0.7 eV under the conduction edge. "], "O": "atom 77", "is": "the most changed O within 4 Å", "neighbours_(and_how_many_O_each_metal_has)": "In at 2.08 Å (5 O), Zn at 2.17 Å (4 O), In at 2.17 Å (5 O), In at 2.23 Å (6 O)", "from_the_defect_Å": 2.51, "in_the_perfect_film": "In at 2.06 Å (5 O), In at 2.17 Å (6 O), Zn at 2.17 Å (5 O), In at 2.18 Å (6 O)", "moved_from_there_Å": 0.24, "initial-state_shift_in_r²SCAN_eV": 0.38, "of_which_the_change_from_the_perfect_film_eV": 0.35, "absorption_in_the_perfect_film": {"cross-section_in_Mb_at_every_0.5_eV_from_528_eV": {"r²SCAN, whole hole": "0.00 0.00 0.00 0.00 0.01 0.05 0.12 0.23 0.40 0.66 0.90 1.06 1.08 0.91 0.72 0.60 0.52 0.47 0.48 0.55 0.63 0.64 0.61 0.62 0.64 0.61 0.57 0.59 0.59 0.51 0.42 0.37 0.36 0.38 0.38 0.36 0.34 0.34 0.33 0.33 0.32", "r²SCAN, half a hole": "0.00 0.00 0.00 0.01 0.03 0.08 0.15 0.26 0.42 0.60 0.86 1.16 1.22 1.07 0.87 0.71 0.62 0.57 0.60 0.67 0.72 0.73 0.73 0.76 0.74 0.69 0.71 0.78 0.77 0.66 0.53 0.47 0.45 0.44 0.43 0.41 0.40 0.40 0.40 0.38 0.35", "LAK, whole hole": "0.00 0.00 0.00 0.00 0.01 0.06 0.13 0.24 0.41 0.65 0.88 1.06 1.09 0.92 0.69 0.56 0.49 0.44 0.46 0.53 0.61 0.61 0.57 0.58 0.62 0.57 0.53 0.56 0.58 0.52 0.44 0.39 0.38 0.39 0.38 0.36 0.33 0.33 0.33 0.31 0.31"}, "peaks_in_eV_(and_Mb)": {"r²SCAN, whole hole": "533.8 (1.10), 538.3 (0.65), 540.0 (0.64)", "r²SCAN, half a hole": "533.8 (1.23), 539.6 (0.77), 541.7 (0.79)", "LAK, whole hole": "533.8 (1.10), 538.2 (0.62), 540.0 (0.62), 541.9 (0.58)"}, "edge_eV": {"r²SCAN, whole hole": 531.57, "r²SCAN, half a hole": 531.45, "LAK, whole hole": 531.53}, "mean_energy_eV": {"r²SCAN, whole hole": 538.48, "r²SCAN, half a hole": 538.64, "LAK, whole hole": 538.46}}, "absorption_with_the_defect": {"cross-section_in_Mb_at_every_0.5_eV_from_528_eV": {"r²SCAN, whole hole": "0.00 0.00 0.00 0.00 0.01 0.06 0.18 0.32 0.52 0.91 1.16 1.17 1.02 0.72 0.52 0.52 0.52 0.44 0.40 0.47 0.55 0.54 0.52 0.54 0.58 0.60 0.55 0.54 0.60 0.59 0.50 0.41 0.36 0.37 0.36 0.34 0.33 0.34 0.36 0.36 0.35", "r²SCAN, half a hole": "0.00 0.00 0.00 0.00 0.03 0.11 0.22 0.35 0.58 0.92 1.21 1.38 1.19 0.84 0.72 0.69 0.61 0.51 0.53 0.61 0.62 0.60 0.60 0.66 0.71 0.66 0.63 0.70 0.77 0.71 0.57 0.47 0.44 0.43 0.41 0.39 0.40 0.41 0.42 0.40 0.39", "LAK, whole hole": "0.00 0.00 0.00 0.00 0.01 0.08 0.21 0.32 0.54 0.94 1.15 1.14 0.98 0.68 0.50 0.50 0.49 0.41 0.39 0.45 0.52 0.50 0.48 0.50 0.55 0.57 0.52 0.52 0.58 0.57 0.49 0.42 0.37 0.37 0.36 0.35 0.33 0.34 0.36 0.36 0.34"}, "peaks_in_eV_(and_Mb)": {"r²SCAN, whole hole": "533.2 (1.18), 538.1 (0.56), 540.3 (0.61), 542.2 (0.61)", "r²SCAN, half a hole": "533.5 (1.38), 540.0 (0.71), 542.0 (0.77)", "LAK, whole hole": "533.1 (1.16), 538.1 (0.52), 540.4 (0.58), 542.2 (0.59)"}, "edge_eV": {"r²SCAN, whole hole": 531.25, "r²SCAN, half a hole": 531.11, "LAK, whole hole": 531.19}, "mean_energy_eV": {"r²SCAN, whole hole": 538.36, "r²SCAN, half a hole": 538.39, "LAK, whole hole": 538.34}}, "change_from_the_perfect_film_eV": {"edge": {"r²SCAN, whole hole": -0.32, "r²SCAN, half a hole": -0.34, "LAK, whole hole": -0.34}, "mean energy": {"r²SCAN, whole hole": -0.12, "r²SCAN, half a hole": -0.26, "LAK, whole hole": -0.12}}, "run_times": ["r²SCAN ground state, with core levels and field gradients, in VASP, 2 runs (167 to 168 atoms): 496 to 868 s each on 16 vCPUs (AMD EPYC).", "r²SCAN single point with a core hole, and its absorption at that density, in VASP, 2 runs (167 to 168 atoms): 2,890 to 2,912 s each on 16 vCPUs (AMD EPYC).", "r²SCAN single point with half a core hole, and its absorption at that density, in VASP, 2 runs (167 to 168 atoms): 2,187 to 2,239 s each on 16 vCPUs (AMD EPYC, Intel Xeon).", "LAK single point with a core hole, and its absorption at that density, in VASP, 2 runs (167 to 168 atoms): 2,079 to 2,143 s each on 16 vCPUs (AMD EPYC, Intel Xeon).", "LAK ground state, with core levels and field gradients, in VASP, 2 runs (167 to 168 atoms): 709 to 1,176 s each on 16 vCPUs (AMD EPYC, Intel Xeon)."]}